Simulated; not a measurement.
{"formula": "Cs3Cu2CdBr9", "space_group": "P-3m1", "property": "relaxed structure and formation energy", "method": {"name": "r²SCAN+U+rVV10 (U = 3 eV on Cu)", "program": "dft", "known_error": "On oxides, oxysalts and halides of mono- and divalent Cu in our tests, each left out of the fit of its elements' energies, it missed measured formation enthalpies by 0.02 eV per atom on average. Its competing phases and elements may have used any of our builds. Put on one zero, their energies agreed within 0.13 meV per atom in nine of ten, but about one magnetic run in fifty ended in another state."}, "notes": ["A learned potential took the relaxation's first steps, and DFT finished it. No distortion of lower symmetry was looked for, except any that an order of spins or orbitals brings, so the crystal may be unstable against one.", "The hull is built from a list of measured and predicted phases of these elements, in the same method. Most of those were relaxed by a learned potential and then loosely by DFT, which in a few left the potential's cell as it was.", "The energies of the metals with a U, and of O₂, F₂ and Cl₂, each have a shift that is fitted to measured formation enthalpies.", "The states at the Fermi level are averaged over about 0.1 eV.", "A label such as Cs1 counts that element's sites, in the structure's order.", "Our list of phases has no other structure of this formula, so none was compared."], "caution": "Some of these results are doubtful; see the notes after them.", "values": {"formation_energy_eV_per_atom": -1.209, "energy_above_hull_meV_per_atom": 40, "band_gap_eV": 0.0, "states_at_fermi_level_per_eV_per_atom": 0.28, "unenhanced_sommerfeld_coefficient_mJ_per_K2_per_mol_of_atoms": 0.65, "density_g_per_cm3": 5.12, "volume_Å3_per_atom": 29.37, "magnetic_order": "none", "dimensions_of_bonding": 3, "is_polar": false, "nearest_neighbours_Å": {"Cu–Br": 2.58, "Cd–Br": 2.74, "Cs–Br": 3.71}, "neighbours": {"Cs1": "12 Br (6 at 3.71 and 6 at 3.73 Å) [CsBr₁₂ cuboctahedron]", "Cs2": "12 Br (6 at 3.73, 3 at 3.74 and 3 at 3.75 Å) [CsBr₁₂ cuboctahedron]", "Cu": "6 Br (3 at 2.58 and 3 at 2.59 Å) [CuBr₆ octahedron]", "Cd": "6 Br at 2.74 Å [CdBr₆ octahedron]", "Br1": "2 Cu at 2.58 Å (180° apart) and 4 Cs (2 at 3.73 and 2 at 3.74 Å)", "Br2": "1 Cu at 2.59 Å, 1 Cd at 2.74 Å (Cu–Br–Cd 179°) and 4 Cs (1 at 3.71, 2 at 3.73 and 1 at 3.75 Å)"}, "lowest_mixture_of_other_formulas": [{"formula": "CsCuBr3", "space_group": "C222_1", "share_of_atoms": 0.667, "formation_energy_eV_per_atom": -1.125, "structure_is_from": "the Materials Project"}, {"formula": "CsCdBr3", "space_group": "P6_3/mmc", "share_of_atoms": 0.333, "formation_energy_eV_per_atom": -1.498, "structure_is_from": "the Materials Project"}], "energy_above_that_mixture_meV_per_atom": 40}, "structure": {"cell": {"a": 7.458, "c": 9.146}, "sites": [["Cs", "1a", 0, 0, 0], ["Cs", "2d", "1/3", "2/3", 0.3342], ["Cu", "2d", "1/3", "2/3", 0.8436], ["Cd", "1b", 0, 0, 0.5], ["Br", "3e", 0.5, 0, 0], ["Br", "6i", 0.1719, 0.8281, 0.6755]], "relaxed_in": "r²SCAN+U+rVV10 (U = 3 eV on Cu)", "before_relaxation": {"source": "a calculated one from the Alexandria database", "space_group": "P-3m1", "cell": {"a": 7.606, "c": 9.344}, "sites": [["Cs", "1a", 0, 0, 0], ["Cs", "2d", "1/3", "2/3", 0.3347], ["Cu", "2d", "1/3", "2/3", 0.8438], ["Cd", "1b", 0, 0, 0.5], ["Br", "3e", 0.5, 0, 0], ["Br", "6i", 0.1722, 0.8278, 0.677]]}}, "notes_on_the_results": {"notes": ["Through its 6 Br, Cu shares corners with 3 Cu (Cu–Br–Cu 180°) and 3 Cd. Through its 6 Br, Cd shares corners with 6 Cu. That count leaves out Cs.", "The formation energy is relative to bcc Cs, Cu's fitted energy, hcp Cd and solid Br₂.", "No lower state came from starting with parallel or opposed spins.", "Occupations of the d shells' natural orbitals, out of 1 for each spin, with U = 3 eV on Cu: Cu, 1.00 × 3, 0.92 × 2 in both spins.", "Its Fermi level lies about 0.4 eV below a gap of about 1.4 eV, with 2 holes between them for every 15 atoms.", "The crystal comes out as a metal with its U, which suits insulators: a U favours moments, and an order of charges or orbitals that would open a gap can be missed."]}, "run_times": {"relaxation_and_ground_state": ["The learned potential PET-MAD, first guess at the structure, which DFT may not use (15 atoms): 15 s on 4 vCPUs (AMD EPYC).", "r²SCAN+U+rVV10 single point, 2 runs (15 atoms): 20 s (4×4×4 k-mesh, light settings) and 32 s (18 k-points, spin-polarised) on 4 vCPUs (Intel Xeon).", "r²SCAN+U+rVV10 single point, 14 runs: from 7 s (15 atoms, 4×4×4 k-mesh, spin-polarised, light settings) to 74 s (30 atoms, 32 k-points, spin-polarised, light settings) on 16 vCPUs, summing to 5.9 min.", "r²SCAN+U+rVV10 relaxation (15 atoms, 100 k-points, 4 steps): 7 s on 16 vCPUs (AMD EPYC).", "r²SCAN+U+rVV10 single point with band energies (15 atoms, 288 k-points, bands at 84 k-points): 11 s on 16 vCPUs (AMD EPYC).", "Together these used 1.7 vCPU-hours."]}}